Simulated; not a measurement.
{"formula": "Cs2ThU3O12", "space_group": "R-3m", "property": "spin–orbit splittings at the band edges", "method": {"name": "r²SCAN with spin–orbit coupling", "program": "dft", "known_error": "In our tests on 11 semiconductors with no atom heavier than tellurium, r²SCAN's split-off energies were typically 5% under the measured ones (in Carrier and Wei, arXiv:cond-mat/0403409), while its gaps are usually too narrow, and its spin splittings have had only one test against measurement (Sakano et al., arXiv:1205.3005)."}, "notes": ["The bands, and so the gap, were made self-consistent with spin–orbit coupling, with no atom moved.", "The crystal has an inversion, which with time reversal keeps every level twofold, so no band's spins are split.", "Coordinates of k are in the reciprocal axes of the conventional cell.", "The remaining notes are on the crystal's structure and ground state.", "Where empty 5f levels set the gap, that in r²SCAN can be far narrower than a hybrid functional's, and we haven't tested it against measurement.", "With spin–orbit coupling a gap in r²SCAN is usually too narrow, so it needn't be nearer the real one than the gap without."], "structure": {"cell": {"a": 8.032, "c": 19.448}, "sites": [["Cs", "6c", 0, 0, 0.3817], ["Th", "3a", 0, 0, 0], ["U", "9d", 0.5, 0, 0.5], ["O", "18h", 0.1262, 0.8738, 0.1815], ["O", "18h", 0.1383, 0.8617, 0.9345]], "relaxed_in": "r²SCAN", "starting_structure": "a calculated one from the Alexandria database"}, "values": {"r²SCAN_gap_without_the_coupling_eV": 2.26, "r²SCAN_gap_with_the_coupling_eV": 1.88, "valence_top_at": "zone-boundary point k = (0, 0, 1.5)", "conduction_bottom_at": "zone-boundary point k = (0, 0, 1.5)", "valence_spin_splitting_meV": 0, "valence_spin_splitting_coefficient_α_eV_Å": 0, "conduction_spin_splitting_meV": 0, "conduction_spin_splitting_coefficient_α_eV_Å": 0}, "ground_state": {"method": "r²SCAN", "program": "dft", "energy_above_hull_meV_per_atom": 30, "magnetic_order": "none"}, "notes_on_the_results": {"notes": ["Without the coupling, neither edge is a threefold level that lies clear of the other bands, so no split-off energy is given."]}, "run_times": {"this_property": ["r²SCAN+SOC single point with band energies (18 atoms, 3×3×3 k-mesh, with a search for the band edges over many further k-points): 9 s on 16 vCPUs (AMD EPYC)."]}}